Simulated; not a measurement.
{"formula": "ZnSnAs2", "space_group": "I-42d", "property": "relaxed structure and ground state", "method": {"name": "vdW-DF3-opt2", "program": "VASP 6.6.1", "in_general": "The crystal is relaxed with density functional theory in VASP, a plane-wave PAW code, using vdW-DF3-opt2, a nonlocal van der Waals functional, with spin. DFT starts from a learned potential's guess (PET-MAD or PET-OMat) where that lies near the starting structure, and from the starting structure too where the guess goes far. A few collinear magnetic orders are tried wherever a moment survives, and the relaxation keeps the starting symmetry unless such an order lowers it. All this is at 0 K, for perfectly ordered crystals, without zero-point energy, spin–orbit coupling or a Hubbard U. VASP gives the energies, forces and stresses, and our own optimiser moves the atoms and the cell, with the stress corrected for the finite cutoff."}, "values": {"volume_Å3_per_atom": 25.65, "density_g_per_cm3": 5.4, "formation_energy_eV_per_atom": -0.17, "band_gap_eV": 0.0, "magnetic_order": "none"}, "structure": {"cell": {"a": 5.888, "c": 11.836}, "sites": [["Zn", "4a", 0, 0, 0], ["Sn", "4b", 0, 0, 0.5], ["As", "8d", 0.2249, 0.25, 0.125]], "relaxed_in": "vdW-DF3-opt2", "starting_structure": "a measured one from the Crystallography Open Database", "before_relaxation": {"space_group": "I-42d", "cell": {"a": 5.851, "c": 11.702}, "sites": [["Zn", "4a", 0, 0, 0], ["Sn", "4b", 0, 0, 0.5], ["As", "8d", 0.237, 0.25, 0.125]]}}, "measured": ["Measured at an unlisted temperature: a = 5.851 Å and c = 11.702 Å (Pfister, Acta Crystallographica 16, 153, 1963; COD 2310651). The relaxed volume is 2.4% larger. In the measured cell, the relaxed fractional coordinates put every atom within 0.08 Å of its measured place."], "notes_on_the_results": {"notes": ["Relaxed ZnSnAs₂: space group I-42d, 8 atoms in the primitive cell, 25.65 Å³ per atom, 5.40 g/cm³", "Neighbours: Zn has 4 As at 2.47 Å [ZnAs₄ tetrahedron]. Sn has 4 As at 2.64 Å [SnAs₄ tetrahedron]. As has 2 Zn at 2.47 Å and 2 Sn at 2.64 Å.", "Formation energy: −0.170 eV per atom, from hcp Zn (space group P6_3/mmc), white Sn (space group I4_1/amd; vdW-DF3-opt2 puts this form 13 meV per atom lower than grey Sn) and grey As (space group R-3m).", "Magnetism: no moments survive from a start with parallel spins.", "Band gap (vdW-DF3-opt2): none, or under 0.05 eV, as the valence and conduction bands touch or nearly do. The density of states at the Fermi level, averaged over about 0.1 eV, is under 0.02 per eV per atom."]}, "run_times": {"this_calculation": ["VASP, vdW-DF3-opt2 single point, 2 runs (8 atoms): 35 s (3×3×3 k-mesh, spin-polarised, light settings) and 1.7 min (245 k-points) on 16 vCPUs (AMD EPYC).", "The learned potential PET-OMat, finite-difference Hessian to precondition DFT's relaxation (8 atoms): 10 s on 4 vCPUs (AMD EPYC).", "VASP, vdW-DF3-opt2 relaxation (8 atoms, 5×5×5 k-mesh, 3 steps): 3.0 min on 16 vCPUs (AMD EPYC).", "VASP, vdW-DF3-opt2 single point with band energies (8 atoms, 245 k-points, bands at 256 k-points): 5.0 min on 16 vCPUs (AMD EPYC).", "Together these used 2.8 vCPU-hours."]}}